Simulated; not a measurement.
{"series": "O on the dangling bonds in a stack of SiO₂ on the polar faces of GaN", "what_changes": "the site", "about": "These values are gathered from the members' own records, and the series may have further members that aren't given here. A pair of members is compared in the methods that have both. The methods disagree on it if two put it in opposite orders, each by more than any stated margin, and it's otherwise too close to tell if one is within that margin. Signs are counted likewise. A percentage is null where the mean size is within the margin. Agreement between methods doesn't show that they're right.", "quantities": [{"quantity": "the binding energy against the free atoms or radicals, in eV, with the Fermi level at mid-gap in GaN", "methods_and_checks": ["Plane-wave PAW DFT, with waves that fade out about a cutoff of 510 eV and end at 561, the one k-point (¼, ¼, ¼) and 0.01 eV of Gaussian smearing. The meta-GGA r²SCAN and the screened hybrid HSE06 each relaxed all the atoms, at a fixed lattice. The learned potential PET-MAD proposed the forms. Each defect is in its lowest held charge, and a group such as OH is whole unless a note says otherwise. A layer's band edges are calculated apart, in the same functional on a k-mesh, and lined up by the potential at its inner atoms. They are the bulk material's, and lack a thin layer's confinement, though a monolayer's are those of the lone sheet. A crystal's have r²SCAN's shift from spin–orbit coupling, which nothing else has, and a glass's lie in the tails of its bands. Against 10 measured activation energies of H₂'s reaction with dangling bonds and of the H's loss, with zero-point terms, HSE06 was 0.35 eV off on average (16% of their size). That missed our marks, but beat predicting no change between like cases. The others' mean misses were: HISS 0.36 eV (17%), r²SCAN 0.39 eV (18%). At the Si and Ge of a channel, its barriers counted from H₂ in the gas were on average 0.33 eV too low (21%), and its energies to free an H atom 0.48 eV too high (18%). Some of the measured barriers count from H₂ dissolved in the oxide, which could move that first error by 0.1 eV (6%) either way. Those are all in Si, SiGe, SiC or SiO₂, and no other material's, passivant's or step's energy was checked. r²SCAN's anharmonic X–H stretches were on average 2.6% from 12 measured ones, some of them on free surfaces. That failed our check, as it did no better between like cases than predicting no change. Against 10 measured levels of dangling bonds at Si and SiC under SiO₂, HSE06 was 0.58 eV off on average (28% of the gap). That failed our check, as it did no better between like cases than predicting no change. On Si its +1/0 levels were on average 0.31 eV too low (28%), and its 0/−1 levels 0.13 eV too high (12%). On SiC those of a C adatom over a second-layer C, which may not be the measured centre, were 2.01 eV too high (62%). On the hollow site, which was tried afterwards, its +1/0 level was 0.43 eV too low (13%), and its 0/−1 level 0.92 eV too high (28%). Against 46 measured levels of main-group defects in bulk crystals, placed in the middle of such stacks' channels, HSE06 gave a value for 43, and was 0.13 eV off on average (7% of the gap). That missed our marks, but beat predicting no change between like cases. Against 24 measured levels of transition metals placed likewise, HSE06 was 0.18 eV off on average (13% of the gap). That passed our check. Against 9 measured levels in insulators, which are less surely assigned, HSE06 gave a value for 7, and was 0.54 eV off on average (8% of the insulator's calculated gap), mostly too low. That missed our marks, but beat predicting no change between like cases. Against 36 measured valence offsets at insulators, HSE06 was 0.73 eV off on average (36% of their size), mostly too low. That missed our marks, but beat predicting no change between like cases. HSE06's isotropic hyperfine couplings were a median of 22% from 9 measured ones. That missed our marks, but beat predicting no change between like cases. For SiO₂ on the polar faces of GaN, the HSE06 barrier for holes from GaN into amorphous SiO₂, at its (0001) face, is 1.16 eV (53%) under the median of 4 laboratories' measurements, which span 1.4 eV. For SiO₂ on the polar faces of GaN, the HSE06 barrier for holes from GaN into amorphous SiO₂, at its (000-1) face, is 1.60 eV (60%) under the median of 2 laboratories' measurements, which span 1.1 eV. For SiO₂ on the polar faces of GaN, the HSE06 barrier for electrons from GaN into amorphous SiO₂, at its (0001) face, is 0.31 eV (11%) over one laboratory's measurement. For SiO₂ on the polar faces of GaN, the HSE06 barrier for electrons from GaN into amorphous SiO₂, at its (000-1) face, is 1.10 eV (52%) over one laboratory's measurement."], "members": [{"member": "a dangling bond on Ga, backed by three N, at H155, 0.7 Å into the GaN from interface 1, the Ga face, (0001), of GaN under SiO₂", "note": "At mid-gap HSE06 has the charge +1 when bare, and −1 with the passivant. The stack was built round an H atom at this site, so a larger passivant may have less room than one that was there as the insulator grew. In HSE06 the passivant isn't only a cap, as it also bonds to other atoms: in charge +1, O154; in charge 0, Ga149; in charge −1, Ga142 and Ga149. Such a charge's energies aren't those of one bond.", "HSE06": 3.17, "HISS": 3.0, "r²SCAN": 3.9}, {"member": "a dangling bond on Ga, backed by three N, at H156, 0.6 Å into the GaN from interface 1, the Ga face, (0001), of GaN under SiO₂", "note": "At mid-gap HSE06 has the charge +1 when bare, and −1 with the passivant. The stack was built round an H atom at this site, so a larger passivant may have less room than one that was there as the insulator grew. In HSE06 the passivant isn't only a cap, as it also bonds to other atoms: in charge +1, N122; in charge 0, Ga136; in charge −1, Ga136 and Ga137. Such a charge's energies aren't those of one bond. With the passivant: In r²SCAN charge +1 lies 0.49 eV lower, by its relaxation alone, once the defect has moved to a site nearby, which isn't counted here.", "HSE06": 3.39, "HISS": 3.29, "r²SCAN": 4.09}], "agreement": {"margin": 0.05, "all methods": {"on_each_member's_sign": {"agree": 2, "disagree": 0}, "on_each_pair's_order": {"agree": 1, "disagree": 0}}, "HISS against HSE06": {"on_each_member's_sign": {"agree": 2, "disagree": 0}, "on_each_pair's_order": {"agree": 1, "disagree": 0}, "mean_difference": -0.135, "mean_absolute_difference_as_percent_of_the_mean_size": 4.1, "mean_absolute_difference_in_changes_between_members_as_percent_of_their_mean_size": 31.8}, "r²SCAN against HSE06": {"on_each_member's_sign": {"agree": 2, "disagree": 0}, "on_each_pair's_order": {"agree": 1, "disagree": 0}, "mean_difference": 0.715, "mean_absolute_difference_as_percent_of_the_mean_size": 21.8, "mean_absolute_difference_in_changes_between_members_as_percent_of_their_mean_size": 13.6}}}, {"quantity": "the energy that passivation takes up, in eV, with atoms exchanged with their elements and the Fermi level at mid-gap in GaN", "methods_and_checks": ["Plane-wave PAW DFT, with waves that fade out about a cutoff of 510 eV and end at 561, the one k-point (¼, ¼, ¼) and 0.01 eV of Gaussian smearing. The meta-GGA r²SCAN and the screened hybrid HSE06 each relaxed all the atoms, at a fixed lattice. The learned potential PET-MAD proposed the forms. Each defect is in its lowest held charge, and a group such as OH is whole unless a note says otherwise. A layer's band edges are calculated apart, in the same functional on a k-mesh, and lined up by the potential at its inner atoms. They are the bulk material's, and lack a thin layer's confinement, though a monolayer's are those of the lone sheet. A crystal's have r²SCAN's shift from spin–orbit coupling, which nothing else has, and a glass's lie in the tails of its bands. Against 10 measured activation energies of H₂'s reaction with dangling bonds and of the H's loss, with zero-point terms, HSE06 was 0.35 eV off on average (16% of their size). That missed our marks, but beat predicting no change between like cases. The others' mean misses were: HISS 0.36 eV (17%), r²SCAN 0.39 eV (18%). At the Si and Ge of a channel, its barriers counted from H₂ in the gas were on average 0.33 eV too low (21%), and its energies to free an H atom 0.48 eV too high (18%). Some of the measured barriers count from H₂ dissolved in the oxide, which could move that first error by 0.1 eV (6%) either way. Those are all in Si, SiGe, SiC or SiO₂, and no other material's, passivant's or step's energy was checked. r²SCAN's anharmonic X–H stretches were on average 2.6% from 12 measured ones, some of them on free surfaces. That failed our check, as it did no better between like cases than predicting no change. Against 10 measured levels of dangling bonds at Si and SiC under SiO₂, HSE06 was 0.58 eV off on average (28% of the gap). That failed our check, as it did no better between like cases than predicting no change. On Si its +1/0 levels were on average 0.31 eV too low (28%), and its 0/−1 levels 0.13 eV too high (12%). On SiC those of a C adatom over a second-layer C, which may not be the measured centre, were 2.01 eV too high (62%). On the hollow site, which was tried afterwards, its +1/0 level was 0.43 eV too low (13%), and its 0/−1 level 0.92 eV too high (28%). Against 46 measured levels of main-group defects in bulk crystals, placed in the middle of such stacks' channels, HSE06 gave a value for 43, and was 0.13 eV off on average (7% of the gap). That missed our marks, but beat predicting no change between like cases. Against 24 measured levels of transition metals placed likewise, HSE06 was 0.18 eV off on average (13% of the gap). That passed our check. Against 9 measured levels in insulators, which are less surely assigned, HSE06 gave a value for 7, and was 0.54 eV off on average (8% of the insulator's calculated gap), mostly too low. That missed our marks, but beat predicting no change between like cases. Against 36 measured valence offsets at insulators, HSE06 was 0.73 eV off on average (36% of their size), mostly too low. That missed our marks, but beat predicting no change between like cases. HSE06's isotropic hyperfine couplings were a median of 22% from 9 measured ones. That missed our marks, but beat predicting no change between like cases. For SiO₂ on the polar faces of GaN, the HSE06 barrier for holes from GaN into amorphous SiO₂, at its (0001) face, is 1.16 eV (53%) under the median of 4 laboratories' measurements, which span 1.4 eV. For SiO₂ on the polar faces of GaN, the HSE06 barrier for holes from GaN into amorphous SiO₂, at its (000-1) face, is 1.60 eV (60%) under the median of 2 laboratories' measurements, which span 1.1 eV. For SiO₂ on the polar faces of GaN, the HSE06 barrier for electrons from GaN into amorphous SiO₂, at its (0001) face, is 0.31 eV (11%) over one laboratory's measurement. For SiO₂ on the polar faces of GaN, the HSE06 barrier for electrons from GaN into amorphous SiO₂, at its (000-1) face, is 1.10 eV (52%) over one laboratory's measurement."], "members": [{"member": "a dangling bond on Ga, backed by three N, at H155, 0.7 Å into the GaN from interface 1, the Ga face, (0001), of GaN under SiO₂", "note": "At mid-gap HSE06 has the charge +1 when bare, and −1 with the passivant. The stack was built round an H atom at this site, so a larger passivant may have less room than one that was there as the insulator grew. In HSE06 the passivant isn't only a cap, as it also bonds to other atoms: in charge +1, O154; in charge 0, Ga149; in charge −1, Ga142 and Ga149. Such a charge's energies aren't those of one bond.", "HSE06": -0.46, "HISS": -0.47, "r²SCAN": -1.07}, {"member": "a dangling bond on Ga, backed by three N, at H156, 0.6 Å into the GaN from interface 1, the Ga face, (0001), of GaN under SiO₂", "note": "At mid-gap HSE06 has the charge +1 when bare, and −1 with the passivant. The stack was built round an H atom at this site, so a larger passivant may have less room than one that was there as the insulator grew. In HSE06 the passivant isn't only a cap, as it also bonds to other atoms: in charge +1, N122; in charge 0, Ga136; in charge −1, Ga136 and Ga137. Such a charge's energies aren't those of one bond. With the passivant: In r²SCAN charge +1 lies 0.49 eV lower, by its relaxation alone, once the defect has moved to a site nearby, which isn't counted here.", "HSE06": -0.67, "HISS": -0.76, "r²SCAN": -1.26}], "agreement": {"margin": 0.05, "all methods": {"on_each_member's_sign": {"agree": 2, "disagree": 0}, "on_each_pair's_order": {"agree": 1, "disagree": 0}}, "HISS against HSE06": {"on_each_member's_sign": {"agree": 2, "disagree": 0}, "on_each_pair's_order": {"agree": 1, "disagree": 0}, "mean_difference": -0.05, "mean_absolute_difference_as_percent_of_the_mean_size": 8.8, "mean_absolute_difference_in_changes_between_members_as_percent_of_their_mean_size": 38.1}, "r²SCAN against HSE06": {"on_each_member's_sign": {"agree": 2, "disagree": 0}, "on_each_pair's_order": {"agree": 1, "disagree": 0}, "mean_difference": -0.6, "mean_absolute_difference_as_percent_of_the_mean_size": 106.2, "mean_absolute_difference_in_changes_between_members_as_percent_of_their_mean_size": 9.5}}}, {"quantity": "the level +1/0 with the passivant, in eV over the valence edge of GaN", "methods_and_checks": ["Plane-wave PAW DFT, with waves that fade out about a cutoff of 510 eV and end at 561, the one k-point (¼, ¼, ¼) and 0.01 eV of Gaussian smearing. The meta-GGA r²SCAN and the screened hybrid HSE06 each relaxed all the atoms, at a fixed lattice. The learned potential PET-MAD proposed the forms. Each defect is in its lowest held charge, and a group such as OH is whole unless a note says otherwise. A layer's band edges are calculated apart, in the same functional on a k-mesh, and lined up by the potential at its inner atoms. They are the bulk material's, and lack a thin layer's confinement, though a monolayer's are those of the lone sheet. A crystal's have r²SCAN's shift from spin–orbit coupling, which nothing else has, and a glass's lie in the tails of its bands. Against 10 measured activation energies of H₂'s reaction with dangling bonds and of the H's loss, with zero-point terms, HSE06 was 0.35 eV off on average (16% of their size). That missed our marks, but beat predicting no change between like cases. The others' mean misses were: HISS 0.36 eV (17%), r²SCAN 0.39 eV (18%). At the Si and Ge of a channel, its barriers counted from H₂ in the gas were on average 0.33 eV too low (21%), and its energies to free an H atom 0.48 eV too high (18%). Some of the measured barriers count from H₂ dissolved in the oxide, which could move that first error by 0.1 eV (6%) either way. Those are all in Si, SiGe, SiC or SiO₂, and no other material's, passivant's or step's energy was checked. r²SCAN's anharmonic X–H stretches were on average 2.6% from 12 measured ones, some of them on free surfaces. That failed our check, as it did no better between like cases than predicting no change. Against 10 measured levels of dangling bonds at Si and SiC under SiO₂, HSE06 was 0.58 eV off on average (28% of the gap). That failed our check, as it did no better between like cases than predicting no change. On Si its +1/0 levels were on average 0.31 eV too low (28%), and its 0/−1 levels 0.13 eV too high (12%). On SiC those of a C adatom over a second-layer C, which may not be the measured centre, were 2.01 eV too high (62%). On the hollow site, which was tried afterwards, its +1/0 level was 0.43 eV too low (13%), and its 0/−1 level 0.92 eV too high (28%). Against 46 measured levels of main-group defects in bulk crystals, placed in the middle of such stacks' channels, HSE06 gave a value for 43, and was 0.13 eV off on average (7% of the gap). That missed our marks, but beat predicting no change between like cases. Against 24 measured levels of transition metals placed likewise, HSE06 was 0.18 eV off on average (13% of the gap). That passed our check. Against 9 measured levels in insulators, which are less surely assigned, HSE06 gave a value for 7, and was 0.54 eV off on average (8% of the insulator's calculated gap), mostly too low. That missed our marks, but beat predicting no change between like cases. Against 36 measured valence offsets at insulators, HSE06 was 0.73 eV off on average (36% of their size), mostly too low. That missed our marks, but beat predicting no change between like cases. HSE06's isotropic hyperfine couplings were a median of 22% from 9 measured ones. That missed our marks, but beat predicting no change between like cases. For SiO₂ on the polar faces of GaN, the HSE06 barrier for holes from GaN into amorphous SiO₂, at its (0001) face, is 1.16 eV (53%) under the median of 4 laboratories' measurements, which span 1.4 eV. For SiO₂ on the polar faces of GaN, the HSE06 barrier for holes from GaN into amorphous SiO₂, at its (000-1) face, is 1.60 eV (60%) under the median of 2 laboratories' measurements, which span 1.1 eV. For SiO₂ on the polar faces of GaN, the HSE06 barrier for electrons from GaN into amorphous SiO₂, at its (0001) face, is 0.31 eV (11%) over one laboratory's measurement. For SiO₂ on the polar faces of GaN, the HSE06 barrier for electrons from GaN into amorphous SiO₂, at its (000-1) face, is 1.10 eV (52%) over one laboratory's measurement."], "members": [{"member": "a dangling bond on Ga, backed by three N, at H155, 0.7 Å into the GaN from interface 1, the Ga face, (0001), of GaN under SiO₂", "note": "The stack was built round an H atom at this site, so a larger passivant may have less room than one that was there as the insulator grew. In HSE06 the passivant isn't only a cap, as it also bonds to other atoms: in charge +1, O154; in charge 0, Ga149; in charge −1, Ga142 and Ga149. Such a charge's energies aren't those of one bond.", "HSE06": 0.95, "HISS": 1.32, "TASK": 0.07, "r²SCAN": 0.14}, {"member": "a dangling bond on Ga, backed by three N, at H156, 0.6 Å into the GaN from interface 1, the Ga face, (0001), of GaN under SiO₂", "note": "In HSE06 these two charges are never the lowest together. The stack was built round an H atom at this site, so a larger passivant may have less room than one that was there as the insulator grew. In HSE06 the passivant isn't only a cap, as it also bonds to other atoms: in charge +1, N122; in charge 0, Ga136; in charge −1, Ga136 and Ga137. Such a charge's energies aren't those of one bond. With the passivant: In r²SCAN charge +1 lies 0.49 eV lower, by its relaxation alone, once the defect has moved to a site nearby, which isn't counted here.", "HSE06": 0.97, "HISS": 1.41, "TASK": 0.06, "r²SCAN": 0.22}], "agreement": {"margin": 0.05, "HISS against HSE06": {"on_each_member's_sign": {"agree": 2, "disagree": 0}, "on_each_pair's_order": {"agree": 0, "disagree": 0, "too_close_to_tell": 1}, "mean_difference": 0.405, "mean_absolute_difference_as_percent_of_the_mean_size": 42.2, "mean_absolute_difference_in_changes_between_members_as_percent_of_their_mean_size": null}, "TASK against HSE06": {"on_each_member's_sign": {"agree": 2, "disagree": 0}, "on_each_pair's_order": {"agree": 0, "disagree": 0, "too_close_to_tell": 1}, "mean_difference": -0.895, "mean_absolute_difference_as_percent_of_the_mean_size": 93.2, "mean_absolute_difference_in_changes_between_members_as_percent_of_their_mean_size": null}, "r²SCAN against HSE06": {"on_each_member's_sign": {"agree": 2, "disagree": 0}, "on_each_pair's_order": {"agree": 0, "disagree": 0, "too_close_to_tell": 1}, "mean_difference": -0.78, "mean_absolute_difference_as_percent_of_the_mean_size": 81.2, "mean_absolute_difference_in_changes_between_members_as_percent_of_their_mean_size": null}}}, {"quantity": "the level 0/−1 with the passivant, in eV over the valence edge of GaN", "methods_and_checks": ["Plane-wave PAW DFT, with waves that fade out about a cutoff of 510 eV and end at 561, the one k-point (¼, ¼, ¼) and 0.01 eV of Gaussian smearing. The meta-GGA r²SCAN and the screened hybrid HSE06 each relaxed all the atoms, at a fixed lattice. The learned potential PET-MAD proposed the forms. Each defect is in its lowest held charge, and a group such as OH is whole unless a note says otherwise. A layer's band edges are calculated apart, in the same functional on a k-mesh, and lined up by the potential at its inner atoms. They are the bulk material's, and lack a thin layer's confinement, though a monolayer's are those of the lone sheet. A crystal's have r²SCAN's shift from spin–orbit coupling, which nothing else has, and a glass's lie in the tails of its bands. Against 10 measured activation energies of H₂'s reaction with dangling bonds and of the H's loss, with zero-point terms, HSE06 was 0.35 eV off on average (16% of their size). That missed our marks, but beat predicting no change between like cases. The others' mean misses were: HISS 0.36 eV (17%), r²SCAN 0.39 eV (18%). At the Si and Ge of a channel, its barriers counted from H₂ in the gas were on average 0.33 eV too low (21%), and its energies to free an H atom 0.48 eV too high (18%). Some of the measured barriers count from H₂ dissolved in the oxide, which could move that first error by 0.1 eV (6%) either way. Those are all in Si, SiGe, SiC or SiO₂, and no other material's, passivant's or step's energy was checked. r²SCAN's anharmonic X–H stretches were on average 2.6% from 12 measured ones, some of them on free surfaces. That failed our check, as it did no better between like cases than predicting no change. Against 10 measured levels of dangling bonds at Si and SiC under SiO₂, HSE06 was 0.58 eV off on average (28% of the gap). That failed our check, as it did no better between like cases than predicting no change. On Si its +1/0 levels were on average 0.31 eV too low (28%), and its 0/−1 levels 0.13 eV too high (12%). On SiC those of a C adatom over a second-layer C, which may not be the measured centre, were 2.01 eV too high (62%). On the hollow site, which was tried afterwards, its +1/0 level was 0.43 eV too low (13%), and its 0/−1 level 0.92 eV too high (28%). Against 46 measured levels of main-group defects in bulk crystals, placed in the middle of such stacks' channels, HSE06 gave a value for 43, and was 0.13 eV off on average (7% of the gap). That missed our marks, but beat predicting no change between like cases. Against 24 measured levels of transition metals placed likewise, HSE06 was 0.18 eV off on average (13% of the gap). That passed our check. Against 9 measured levels in insulators, which are less surely assigned, HSE06 gave a value for 7, and was 0.54 eV off on average (8% of the insulator's calculated gap), mostly too low. That missed our marks, but beat predicting no change between like cases. Against 36 measured valence offsets at insulators, HSE06 was 0.73 eV off on average (36% of their size), mostly too low. That missed our marks, but beat predicting no change between like cases. HSE06's isotropic hyperfine couplings were a median of 22% from 9 measured ones. That missed our marks, but beat predicting no change between like cases. For SiO₂ on the polar faces of GaN, the HSE06 barrier for holes from GaN into amorphous SiO₂, at its (0001) face, is 1.16 eV (53%) under the median of 4 laboratories' measurements, which span 1.4 eV. For SiO₂ on the polar faces of GaN, the HSE06 barrier for holes from GaN into amorphous SiO₂, at its (000-1) face, is 1.60 eV (60%) under the median of 2 laboratories' measurements, which span 1.1 eV. For SiO₂ on the polar faces of GaN, the HSE06 barrier for electrons from GaN into amorphous SiO₂, at its (0001) face, is 0.31 eV (11%) over one laboratory's measurement. For SiO₂ on the polar faces of GaN, the HSE06 barrier for electrons from GaN into amorphous SiO₂, at its (000-1) face, is 1.10 eV (52%) over one laboratory's measurement."], "members": [{"member": "a dangling bond on Ga, backed by three N, at H155, 0.7 Å into the GaN from interface 1, the Ga face, (0001), of GaN under SiO₂", "note": "The stack was built round an H atom at this site, so a larger passivant may have less room than one that was there as the insulator grew. In HSE06 the passivant isn't only a cap, as it also bonds to other atoms: in charge +1, O154; in charge 0, Ga149; in charge −1, Ga142 and Ga149. Such a charge's energies aren't those of one bond.", "HSE06": 1.04, "HISS": 1.58, "TASK": 0.41, "r²SCAN": 0.52}, {"member": "a dangling bond on Ga, backed by three N, at H156, 0.6 Å into the GaN from interface 1, the Ga face, (0001), of GaN under SiO₂", "note": "In HSE06 these two charges are never the lowest together. The stack was built round an H atom at this site, so a larger passivant may have less room than one that was there as the insulator grew. In HSE06 the passivant isn't only a cap, as it also bonds to other atoms: in charge +1, N122; in charge 0, Ga136; in charge −1, Ga136 and Ga137. Such a charge's energies aren't those of one bond. With the passivant: In r²SCAN charge +1 lies 0.49 eV lower, by its relaxation alone, once the defect has moved to a site nearby, which isn't counted here.", "HSE06": 0.96, "HISS": 1.37, "TASK": 0.38, "r²SCAN": 0.44}], "agreement": {"margin": 0.05, "HISS against HSE06": {"on_each_member's_sign": {"agree": 2, "disagree": 0}, "on_each_pair's_order": {"agree": 1, "disagree": 0}, "mean_difference": 0.475, "mean_absolute_difference_as_percent_of_the_mean_size": 47.5, "mean_absolute_difference_in_changes_between_members_as_percent_of_their_mean_size": 162.5}, "TASK against HSE06": {"on_each_member's_sign": {"agree": 2, "disagree": 0}, "on_each_pair's_order": {"agree": 0, "disagree": 0, "too_close_to_tell": 1}, "mean_difference": -0.605, "mean_absolute_difference_as_percent_of_the_mean_size": 60.5, "mean_absolute_difference_in_changes_between_members_as_percent_of_their_mean_size": 62.5}, "r²SCAN against HSE06": {"on_each_member's_sign": {"agree": 2, "disagree": 0}, "on_each_pair's_order": {"agree": 1, "disagree": 0}, "mean_difference": -0.52, "mean_absolute_difference_as_percent_of_the_mean_size": 52.0, "mean_absolute_difference_in_changes_between_members_as_percent_of_their_mean_size": 0.0}}}]}